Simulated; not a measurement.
{"formula": "BiCuF6", "space_group": "R-3", "property": "magnetic ground state among collinear orders", "method": {"name": "r²SCAN", "program": "dft", "known_error": "On insulators without a U in our tests, it told rightly whether a magnet has a net moment or is an antiferromagnet in 124 of 135, missed measured ordered moments by 0.4 μB on average, and gave an order to 9 of 22 that really have none. Its competing phases and elements may have used one too. Put on one zero, their energies agreed within 0.13 meV per atom in nine of ten, but about one magnetic run in fifty ended in another state."}, "notes": ["The moments are spins alone, and a site's is that within a sphere whose radius is about 0.4 of its atom's shortest bond.", "The values with spin–orbit coupling rest on a further run, with no atom moved and the spins started along c. All the others leave it out."], "caution": "Some of these results are doubtful; see the notes after them.", "values": {"magnetic_order": "antiferromagnetic", "kind_of_order_is_decided_in_this_method": true, "net_moment_μB_per_formula_unit": 0.0, "site_moments_μB": {"Cu": [1.18, -1.18], "F": [0.1, -0.1]}, "with_spin_orbit": {"sizes_of_spin_moments_μB": {"Cu": 1.17}}, "without_it_on_the_same_k_points": {"sizes_of_spin_moments_μB": {"Cu": 1.18}}, "list_of_orders": [{"order": "the ground state's order (spins opposed in 2/3 of the Cu–Cu pairs at 5.20 Å and 1/3 at 5.68 Å)", "energy_meV_per_magnetic_atom": -30}, {"order": "spins opposed in none of the Cu–Cu pairs at 5.20 Å and all at 5.68 Å", "energy_meV_per_magnetic_atom": -23}, {"order": "spins opposed in 2/3 of the Cu–Cu pairs at 5.20 Å and 2/3 at 5.68 Å", "energy_meV_per_magnetic_atom": -18.2}, {"order": "parallel spins", "energy_meV_per_magnetic_atom": 0}]}, "structure": {"cell": {"a": 5.244, "c": 14.45}, "sites": [["Bi", "3a", 0, 0, 0], ["Cu", "3b", 0, 0, 0.5], ["F", "18f", 0.0365, 0.3773, 0.2432]], "relaxed_in": "r²SCAN", "starting_structure": "a calculated one, made by putting other elements into a structure from the Materials Project or the Crystallography Open Database and relaxing it with the learned potential PET-OMat"}, "ground_state": {"method": "r²SCAN", "program": "dft", "energy_above_hull_meV_per_atom": 31}, "notes_on_the_results": {"notes": ["By their coarse meshes of k-points, the list's energies can be several meV off.", "Spins are opposed in 2/3 of the Cu–Cu pairs at 5.24 Å and in 1/3 at 5.69 Å. The spins form alternating (101) layers, 4.3 Å apart.", "This is the lowest state found from nine collinear starts. The list's distances and energies, per Cu, are from rougher runs with fewer k-points, on the structure relaxed from parallel spins. With the two compared states relaxed and with the full k-points, this state lies 34 meV per Cu below parallel spins. The list leaves out the state without moments, which lies at +839.", "In its magnetic order, a distortion strains the crystal by up to 0.3%, which is averaged out in the structure that is given.", "Without a U, the gap in r²SCAN of a compound with moments on an open d shell can be several times too narrow."]}}